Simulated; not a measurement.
{"material": "amorphous Al₀.₅Ti₀.₅O₁.₀₇N₀.₄₆ on GaN", "family": "amorphous insulators on GaN and silicon carbide", "design": {"channel": "GaN", "host": "Ti", "guest": "Al", "share": 0.5, "nitrogen": 0.3}, "what": "one cell of amorphous Al₀.₅Ti₀.₅O₁.₀₇N₀.₄₆", "formula": "Al23Ti23N21O49", "method": "Quenched from the melt with the learned potential PET-MAD, which also gave the vibrations, and relaxed with its cell in r²SCAN (our DFT code). The gap with vibrations is from one snapshot, so its difference from the gap at rest is noisy. A gap is at Γ. It passes over one filled level for every 20 anions, and up to as many empty ones that are spread over fewer than ten atoms. The optical permittivity is from r²SCAN in VASP.", "check_against_measurements": {"summary": "Barriers for holes were compared with 18 photoemission values from three groups, mostly of simple oxides on GaN. A change of insulator within one group's values was 0.63 eV off, against 1.03 eV for predicting no change, but among the metal oxides alone it was hardly better than predicting no change. Barriers for electrons failed the same check (1.6 eV off, no better than no change), and oxynitrides, the interface's own dipole and the other properties are unchecked.", "properties": {"barrier for holes": {"bar": "missed, with an error in a change of 0.63 eV, where 0.5 was allowed and predicting no change gives 1.03", "least_change_taken_as_resolved": "0.65 eV"}}, "failed": {"barrier for electrons": "an error in a change of 1.63 eV, against a bar of 0.50 and 1.60 for predicting no change"}}, "known_limit": "Against 12 measured cases on GaN and SiC, ten of this method's conduction edges were within about 0.8 eV, as often high as low. MgO's was about 3 eV too low, and that of an oxide of Al and Ti 1.5 eV too high. So a change in the barrier for electrons between insulators was no better than predicting none.", "caveats": ["By our own rule, a cell is partly crystallised if its cations' strongest Bragg peak is over half a perfect crystal's. Glassy ones have 0.15 to 0.4 of it, and some lie between.", "The hybrid's gaps of these glasses can miss those of real films by about 2 eV either way. Silica's is 9.9 eV against a measured 8.9 (Afanas'ev and Stesmans, 2000), and MgO's barriers on GaN are 2.3 eV for holes and 0.1 for electrons, against a measured 1.2 and 2.8 (Supardan and colleagues, 2019)."], "quench_ps": 14.1, "partly_crystallised": false, "density_g_cm3": 3.235, "optical_permittivity_zz": 4.519, "gap_ev": {"r2scan": 2.43, "hse06": 3.463, "dielectric_dependent_pbe0": 3.976, "dielectric_dependent_pbe0_with_vibrations": 4.21}, "cations": {"Al": {"anions_around": 4.217, "median_bond_angstrom": 1.818}, "Ti": {"anions_around": 5.174, "median_bond_angstrom": 1.962}}, "largest_force_left_ev_angstrom": 0.041, "structure_from_learned_potential": {"lattice_angstrom": [[11.296, 0.0, 0.0], [0.0, 11.296, 0.0], [0.0, 0.0, 11.296]], "sites_fractional": [["N", 0.1275, 0.7568, 0.381], ["Al", 0.1483, 0.8639, 0.2524], ["N", 0.7523, 0.4496, 0.8915], ["N", 0.9735, 0.382, 0.837], ["Al", 0.4257, 0.7676, 0.4868], ["O", 0.9671, 0.6053, 0.0316], ["Ti", 0.4907, 0.8035, 0.9182], ["Ti", 0.9741, 0.6809, 0.4202], ["Ti", 0.6735, 0.7068, 0.1195], ["O", 0.0889, 0.3911, 0.0826], ["O", 0.0712, 0.9186, 0.5556], ["Al", 0.9577, 0.7668, 0.0319], ["O", 0.4292, 0.0413, 0.3747], ["Ti", 0.9367, 0.0209, 0.1391], ["O", 0.8765, 0.2489, 0.334], ["Ti", 0.5195, 0.4478, 0.1378], ["Al", 0.2959, 0.8692, 0.7582], ["Ti", 0.6999, 0.5106, 0.5506], ["N", 0.8955, 0.6702, 0.799], ["Ti", 0.3168, 0.3798, 0.3677], ["N", 0.4834, 0.4303, 0.7563], ["N", 0.5056, 0.9699, 0.9612], ["O", 0.1211, 0.2174, 0.7081], ["O", 0.6141, 0.9639, 0.2366], ["O", 0.019, 0.8661, 0.1508], ["Ti", 0.4782, 0.1851, 0.292], ["O", 0.4489, 0.2666, 0.4288], ["N", 0.0235, 0.6623, 0.5757], ["Ti", 0.3697, 0.0639, 0.0066], ["N", 0.6084, 0.0563, 0.698], ["O", 0.8381, 0.4406, 0.6355], ["Ti", 0.0895, 0.1375, 0.3182], ["N", 0.6089, 0.6904, 0.8959], ["O", 0.9394, 0.5012, 0.4231], ["O", 0.7787, 0.085, 0.1522], ["O", 0.5107, 0.7734, 0.0892], ["O", 0.4645, 0.5779, 0.2063], ["Al", 0.5811, 0.9049, 0.6477], ["Ti", 0.7841, 0.1255, 0.3182], ["N", 0.1918, 0.2727, 0.3608], ["O", 0.7155, 0.4141, 0.4006], ["Al", 0.4048, 0.7183, 0.1933], ["Al", 0.2313, 0.1744, 0.8156], ["N", 0.244, 0.7453, 0.1613], ["Al", 0.2145, 0.8038, 0.0103], ["Al", 0.5996, 0.3173, 0.4565], ["Ti", 0.6066, 0.0422, 0.0941], ["O", 0.7107, 0.8352, 0.6981], ["O", 0.9277, 0.0224, 0.3168], ["O", 0.9365, 0.0288, 0.9586], ["N", 0.0743, 0.8129, 0.9205], ["Al", 0.0409, 0.255, 0.0343], ["O", 0.6751, 0.5432, 0.1029], ["O", 0.2456, 0.3486, 0.8269], ["Ti", 0.7419, 0.1244, 0.635], ["Al", 0.8261, 0.1414, 0.9232], ["O", 0.0866, 0.4049, 0.6052], ["O", 0.8065, 0.2024, 0.7773], ["O", 0.6578, 0.5795, 0.7031], ["O", 0.7562, 0.6429, 0.4913], ["Al", 0.973, 0.5019, 0.5745], ["Al", 0.1624, 0.7905, 0.5378], ["O", 0.6334, 0.2008, 0.3328], ["Al", 0.181, 0.6398, 0.2775], ["Al", 0.2895, 0.0138, 0.4461], ["N", 0.1878, 0.0059, 0.3182], ["N", 0.5437, 0.4631, 0.5177], ["N", 0.0396, 0.1428, 0.491], ["O", 0.2001, 0.7676, 0.6903], ["Ti", 0.402, 0.3519, 0.8707], ["O", 0.8699, 0.8259, 0.4348], ["Ti", 0.9274, 0.9838, 0.4851], ["O", 0.2667, 0.5245, 0.3251], ["Ti", 0.5911, 0.516, 0.8632], ["Al", 0.0055, 0.5007, 0.1429], ["N", 0.1972, 0.0048, 0.78], ["Ti", 0.7327, 0.7039, 0.7761], ["O", 0.3006, 0.391, 0.5378], ["O", 0.6891, 0.7367, 0.2738], ["O", 0.3271, 0.7808, 0.9013], ["Al", 0.55, 0.0885, 0.8436], ["O", 0.8685, 0.4371, 0.1869], ["Al", 0.716, 0.7754, 0.4252], ["Al", 0.1017, 0.9941, 0.9221], ["O", 0.6731, 0.1149, 0.9454], ["Al", 0.8536, 0.4031, 0.3388], ["N", 0.5758, 0.8484, 0.49], ["Al", 0.5218, 0.9176, 0.3491], ["O", 0.4547, 0.8622, 0.7386], ["O", 0.8756, 0.2616, 0.0124], ["N", 0.4656, 0.1201, 0.1272], ["O", 0.1036, 0.5601, 0.8083], ["Ti", 0.4157, 0.4903, 0.6055], ["O", 0.309, 0.8724, 0.5195], ["O", 0.1349, 0.1618, 0.9421], ["Ti", 0.9296, 0.5308, 0.8868], ["O", 0.4216, 0.3375, 0.2275], ["O", 0.0349, 0.6022, 0.2517], ["O", 0.9123, 0.0389, 0.6481], ["N", 0.038, 0.1392, 0.1536], ["Ti", 0.0595, 0.7046, 0.7649], ["O", 0.6433, 0.3192, 0.1186], ["N", 0.4737, 0.4528, 0.9814], ["Al", 0.1111, 0.3934, 0.7606], ["O", 0.385, 0.645, 0.5655], ["O", 0.2319, 0.9638, 0.0267], ["Al", 0.8297, 0.3563, 0.7706], ["O", 0.4255, 0.793, 0.328], ["O", 0.7698, 0.052, 0.4741], ["O", 0.2534, 0.1156, 0.5593], ["Ti", 0.7652, 0.3893, 0.0609], ["O", 0.6837, 0.2571, 0.5743], ["Ti", 0.0842, 0.0633, 0.6467], ["Ti", 0.1611, 0.2593, 0.5282], ["O", 0.8016, 0.7826, 0.0553], ["N", 0.3997, 0.1705, 0.8717]]}, "structure_after_r2scan": {"lattice_angstrom": [[11.098, 0.049, -0.07], [0.049, 11.36, -0.118], [-0.07, -0.118, 11.401]], "sites_fractional": [["N", 0.1315, 0.7545, 0.3827], ["Al", 0.1459, 0.8598, 0.2546], ["N", 0.7503, 0.4479, 0.8887], ["N", 0.9729, 0.381, 0.8359], ["Al", 0.4291, 0.7696, 0.4815], ["O", 0.9672, 0.6025, 0.0317], ["Ti", 0.4936, 0.8058, 0.9181], ["Ti", 0.9777, 0.6792, 0.4203], ["Ti", 0.6743, 0.7071, 0.1205], ["O", 0.0913, 0.3891, 0.088], ["O", 0.0775, 0.9201, 0.5545], ["Al", 0.9584, 0.7641, 0.0316], ["O", 0.4262, 0.0421, 0.375], ["Ti", 0.9359, 0.0186, 0.137], ["O", 0.8753, 0.2457, 0.3301], ["Ti", 0.5175, 0.4474, 0.1391], ["Al", 0.2965, 0.8679, 0.762], ["Ti", 0.6994, 0.5119, 0.5495], ["N", 0.8943, 0.667, 0.798], ["Ti", 0.3145, 0.3783, 0.3701], ["N", 0.4759, 0.4368, 0.7575], ["N", 0.5066, 0.9725, 0.9615], ["O", 0.1216, 0.2163, 0.7093], ["O", 0.616, 0.9765, 0.2409], ["O", 0.0186, 0.8642, 0.1496], ["Ti", 0.4737, 0.1828, 0.2931], ["O", 0.4459, 0.2661, 0.4292], ["N", 0.0249, 0.6609, 0.5753], ["Ti", 0.3664, 0.0657, 0.004], ["N", 0.6096, 0.0575, 0.6982], ["O", 0.8384, 0.4418, 0.6345], ["Ti", 0.0859, 0.1345, 0.3175], ["N", 0.6117, 0.6914, 0.8956], ["O", 0.9416, 0.4985, 0.4216], ["O", 0.7783, 0.0866, 0.1484], ["O", 0.5119, 0.7761, 0.0881], ["O", 0.4649, 0.5807, 0.2048], ["Al", 0.5816, 0.9062, 0.6481], ["Ti", 0.7806, 0.1223, 0.3154], ["N", 0.1896, 0.267, 0.364], ["O", 0.7151, 0.4131, 0.4026], ["Al", 0.4073, 0.7218, 0.1914], ["Al", 0.231, 0.1756, 0.8197], ["N", 0.243, 0.7442, 0.1613], ["Al", 0.215, 0.8036, 0.0118], ["Al", 0.5998, 0.3155, 0.4572], ["Ti", 0.6064, 0.0461, 0.0926], ["O", 0.7126, 0.8363, 0.6996], ["O", 0.9252, 0.0199, 0.3122], ["O", 0.936, 0.0289, 0.9572], ["N", 0.0733, 0.8102, 0.9204], ["Al", 0.0436, 0.253, 0.0398], ["O", 0.6747, 0.5441, 0.0981], ["O", 0.2428, 0.3482, 0.8337], ["Ti", 0.7434, 0.1239, 0.6335], ["Al", 0.8264, 0.1439, 0.9212], ["O", 0.0854, 0.4015, 0.6062], ["O", 0.8074, 0.2027, 0.7769], ["O", 0.6523, 0.5782, 0.7021], ["O", 0.7525, 0.6449, 0.4927], ["Al", 0.9738, 0.5018, 0.5722], ["Al", 0.1675, 0.7882, 0.5394], ["O", 0.6314, 0.2042, 0.3341], ["Al", 0.1839, 0.6385, 0.2766], ["Al", 0.288, 0.0109, 0.4479], ["N", 0.1825, 0.0019, 0.3223], ["N", 0.5412, 0.4602, 0.519], ["N", 0.0331, 0.1426, 0.4889], ["O", 0.2008, 0.7674, 0.6915], ["Ti", 0.4032, 0.3527, 0.8692], ["O", 0.8759, 0.8245, 0.4332], ["Ti", 0.9328, 0.9886, 0.482], ["O", 0.2663, 0.5212, 0.3248], ["Ti", 0.5905, 0.5193, 0.8656], ["Al", 0.0051, 0.5004, 0.1439], ["N", 0.1953, 0.004, 0.7829], ["Ti", 0.7308, 0.7038, 0.7714], ["O", 0.2997, 0.3958, 0.5364], ["O", 0.6892, 0.7401, 0.2744], ["O", 0.3278, 0.7817, 0.9018], ["Al", 0.5499, 0.0883, 0.8433], ["O", 0.8678, 0.4368, 0.188], ["Al", 0.7197, 0.7772, 0.4256], ["Al", 0.0998, 0.9931, 0.9239], ["O", 0.6721, 0.1189, 0.9464], ["Al", 0.8532, 0.3999, 0.3372], ["N", 0.579, 0.8522, 0.4898], ["Al", 0.5254, 0.9218, 0.3494], ["O", 0.4569, 0.8644, 0.7421], ["O", 0.8777, 0.263, 0.0118], ["N", 0.461, 0.1233, 0.1255], ["O", 0.1046, 0.5586, 0.8077], ["Ti", 0.4132, 0.4963, 0.6042], ["O", 0.3117, 0.8727, 0.5196], ["O", 0.1388, 0.1611, 0.9462], ["Ti", 0.9317, 0.5296, 0.8848], ["O", 0.4223, 0.3389, 0.2307], ["O", 0.0337, 0.6036, 0.2519], ["O", 0.9159, 0.0395, 0.6465], ["N", 0.0385, 0.1359, 0.1531], ["Ti", 0.0599, 0.702, 0.7648], ["O", 0.6444, 0.3212, 0.1211], ["N", 0.475, 0.4528, 0.9813], ["Al", 0.1104, 0.3891, 0.7591], ["O", 0.3858, 0.6496, 0.5587], ["O", 0.231, 0.9628, 0.0278], ["Al", 0.827, 0.356, 0.7666], ["O", 0.4287, 0.7971, 0.3252], ["O", 0.77, 0.0525, 0.4717], ["O", 0.2499, 0.1111, 0.5622], ["Ti", 0.7647, 0.3904, 0.0595], ["O", 0.6838, 0.2567, 0.5759], ["Ti", 0.0907, 0.0582, 0.6508], ["Ti", 0.1556, 0.2544, 0.5287], ["O", 0.8012, 0.7826, 0.0562], ["N", 0.3999, 0.1702, 0.8706]]}, "run_times": ["r²SCAN and HSE06 on the channel's crystal in our DFT code (4 atoms): 11 s on 16 vCPUs (Intel Xeon).", "melt, quench and vibrations of the glass with PET-MAD, 6 runs (116 atoms): 3,328 to 3,561 s each on 4 vCPUs (AMD EPYC).", "r²SCAN relaxation of the glass in our DFT code, 6 runs (116 atoms): 139 to 421 s each on 16 vCPUs (AMD EPYC, Intel Xeon).", "levels of the glass in our DFT code, once with HSE06 and twice with dielectric-dependent PBE0, 6 runs (116 atoms): 267 to 682 s each on 16 vCPUs (AMD EPYC, Intel Xeon).", "melt and quench of the insulator on the channel with PET-MAD, 10 runs (302 atoms): 737 to 1,775 s each on 16 vCPUs (AMD EPYC, Intel Xeon).", "r²SCAN relaxation of the stack in our DFT code, 10 runs (392 atoms): 481 to 1,069 s each on 16 vCPUs (Intel Xeon)."]}